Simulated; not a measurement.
{"formula": "FeGe2", "space_group": "I4/mcm", "property": "relaxed structure and ground state", "method": {"name": "vdW-DF2", "program": "VASP 6.6.1", "in_general": "The crystal is relaxed with density functional theory in VASP, a plane-wave PAW code, using vdW-DF2, a nonlocal van der Waals functional, with spin. DFT starts from a learned potential's guess (PET-MAD or PET-OMat) where that lies near the starting structure, and from the starting structure too where the guess goes far. A few collinear magnetic orders are tried wherever a moment survives, and the relaxation keeps the starting symmetry unless such an order lowers it. All this is at 0 K, for perfectly ordered crystals, without zero-point energy, spin–orbit coupling or a Hubbard U. VASP gives the energies, forces and stresses, and our own optimiser moves the atoms and the cell, with the stress corrected for the finite cutoff.", "caveats": ["This functional's exchange is a GGA's, which makes a magnetic insulator's gap far too narrow, or closes it. In our test rev-vdW-DF2 gave NiCl₂ 1.0 eV, where HSE06 gave 4.2."]}, "notes": ["This functional's exchange is a GGA's, which makes a magnetic insulator's gap far too narrow, or closes it. In our test rev-vdW-DF2 gave NiCl₂ 1.0 eV, where HSE06 gave 4.2."], "caution": "Some of these results are doubtful; see the notes after them.", "structure": {"cell": {"a": 6.167, "c": 5.145}, "sites": [["Fe", "4a", 0, 0, 0.25], ["Ge", "8h", 0.1562, 0.6562, 0]], "relaxed_in": "vdW-DF2", "starting_structure": "a calculated one from the Materials Project", "before_relaxation": {"space_group": "I4/mcm", "cell": {"a": 5.919, "c": 4.903}, "sites": [["Fe", "4a", 0, 0, 0.25], ["Ge", "8h", 0.1549, 0.6549, 0]]}}, "values": {"volume_Å3_per_atom": 16.31, "density_g_per_cm3": 6.83, "formation_energy_eV_per_atom": 0.207, "band_gap_eV": 0.0, "magnetic_order": "antiferromagnetic", "net_spin_moment_μB_per_formula_unit": 0.0, "largest_atomic_spin_moment_μB": 1.79}, "notes_on_the_results": {"notes": ["Relaxed FeGe₂: space group I4/mcm, 6 atoms in the primitive cell, 16.31 Å³ per atom, 6.83 g/cm³", "Neighbours: Fe has 2 Fe at 2.57 Å and 8 Ge at 2.66 Å. Ge has 4 Fe at 2.66 Å and 3 Ge (1 at 2.72 and 2 at 3.05 Å).", "Formation energy: 0.207 eV per atom, from ferromagnetic bcc Fe (space group Im-3m) and Ge (space group Fd-3m).", "Magnetism: antiferromagnetic, with no net moment. Spins are parallel out to 2.57 Å, and opposed in 3/4 of the Fe–Fe pairs at 4.36 Å and in 3/4 at 5.06 Å. The moments within atomic spheres, whose radii are about 0.4 of each atom's shortest bond and so grow with it, are Fe ±1.79; Ge ±0.05 and 0.00 μB.", "This is the lowest state found from 18 collinear starts. On the structure relaxed from parallel spins, rougher runs with fewer k-points give the states these energies in meV per Fe, by the share of Fe–Fe pairs that are opposed: this order (none at 2.58 Å, 3/4 at 4.34 Å and half at 6.14 Å), −11.7; none at 2.58 Å, all at 4.34 Å and none at 6.14 Å, −11.5; none at 2.58 Å, half at 4.34 Å and all at 6.14 Å, −9.1; none at 2.58 Å, half at 4.34 Å and half at 6.14 Å, −6.8; parallel, 0; all at 2.58 Å, all at 4.34 Å and none at 6.14 Å, +134. With each relaxed and with the full k-points, this state lies 11.1 meV per Fe below parallel spins. The list leaves out further states, from −1.6 up.", "This order shifts atoms by up to 0.01 Å, which is averaged out in the structure above.", "Band gap (vdW-DF2): none, so it is a metal. The density of states at the Fermi level, averaged over about 0.1 eV, is 0.31 per eV per atom."]}, "run_times": {"this_calculation": ["VASP, vdW-DF2 single point, 17 runs: from 27 s (6 atoms, 45 k-points, spin-polarised, light settings) to 8.1 min (12 atoms, 250 k-points, spin-polarised) on 16 vCPUs, summing to 50 min.", "VASP, vdW-DF2 single point, 8 runs (24 atoms, spin-polarised): from 5.7 min (64 k-points, light settings) to 14 min (128 k-points) on 32 vCPUs, summing to 74 min.", "The learned potential PET-OMat, finite-difference Hessian to precondition DFT's relaxation, 7 runs: from 7 s (6 atoms) to 15 s (24 atoms) on 4 vCPUs, summing to 71 s.", "VASP, vdW-DF2 relaxation, 5 runs (spin-polarised): from 3.5 min (6 atoms, 6×6×6 k-mesh, 4 steps) to 18 min (12 atoms, 256 k-points, 3 steps) on 16 vCPUs, summing to 50 min.", "VASP, vdW-DF2 relaxation, 2 runs (24 atoms, spin-polarised): 19 min (75 k-points, 4 steps) and 35 min (128 k-points, 3 steps) on 32 vCPUs (AMD EPYC).", "VASP, vdW-DF2 single point with band energies (24 atoms, 128 k-points, bands at 73 k-points, spin-polarised): 34 min on 32 vCPUs (Intel Xeon).", "Together these used 113 vCPU-hours."]}}